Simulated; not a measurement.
{"formula": "ErMn2O5", "space_group": "Pbam", "property": "magnetic ground state among collinear orders", "method": {"name": "r²SCAN+U (U = 1.7 eV on Mn)", "program": "our DFT code", "known_error": "On oxides and halides with a U in our tests, it told rightly whether a magnet has a net moment or is an antiferromagnet in 158 of 184, missed measured ordered moments by 0.3 μB on average, and gave an order to 10 of 11 that really have none. Its competing phases and elements may have used one too. Put on one zero, their energies agreed within 0.13 meV per atom in nine of ten, but about one magnetic run in fifty ended in another state."}, "notes": ["The moments are spins alone, and a site's is that within a sphere whose radius is about 0.4 of its atom's shortest bond.", "A label such as Mn1 counts that element's sites, in the structure's order.", "Er is calculated as trivalent, with its 4f electrons held in the core, so their moment and levels are left out. Its PAW file is pslibrary's, regenerated with an added f projector that was set by agreement with VASP.", "In our tests on oxides, the gap in r²SCAN with a U missed measured ones by 0.5 eV on average, and was about as often too wide as too narrow."], "caution": "Some of these results are doubtful; see the notes after them.", "values": {"magnetic_order_without_4f_moments": "antiferromagnetic", "kind_of_order_is_decided_in_this_method": true, "net_moment_without_4f_moments_μB_per_formula_unit": 0.0, "site_moments_without_4f_moments_μB": {"Mn1": [2.61, -2.61], "Mn2": [3.27, -3.27], "O3": [0.05, -0.05, 0.03, -0.03]}, "list_of_orders": [{"order": "the ground state's order (spins opposed in none of the Mn1–Mn1 pairs at 2.80 Å, all of the Mn2–Mn2 pairs at 2.85 Å, none of the Mn1–Mn2 pairs at 3.31 Å, half at 3.53 Å and half of the Mn1–Mn1 pairs at 5.54 Å)", "energy_meV_per_magnetic_atom": -6.4}, {"order": "spins opposed in none of the Mn1–Mn1 pairs at 2.80 Å, none of the Mn2–Mn2 pairs at 2.85 Å, none of the Mn1–Mn2 pairs at 3.31 Å, all at 3.53 Å and all of the Mn1–Mn1 pairs at 5.54 Å", "energy_meV_per_magnetic_atom": -1.2}, {"order": "spins opposed in none of the Mn1–Mn1 pairs at 2.80 Å, half of the Mn2–Mn2 pairs at 2.85 Å, 1/4 of the Mn1–Mn2 pairs at 3.31 Å, 3/4 at 3.53 Å and all of the Mn1–Mn1 pairs at 5.54 Å", "energy_meV_per_magnetic_atom": -0.7}, {"order": "parallel spins", "energy_meV_per_magnetic_atom": 0}, {"order": "spins opposed in all of the Mn1–Mn1 pairs at 2.80 Å, all of the Mn2–Mn2 pairs at 2.85 Å, half of the Mn1–Mn2 pairs at 3.31 Å, half at 3.53 Å and none of the Mn1–Mn1 pairs at 5.54 Å", "energy_meV_per_magnetic_atom": 0.7}]}, "structure": {"cell": {"a": 7.182, "b": 8.44, "c": 5.674}, "sites": [["Er", "4g", 0.1361, 0.3291, 0], ["Mn", "4e", 0, 0, 0.2538], ["Mn", "4h", 0.0862, 0.6514, 0.5], ["O", "4f", 0, 0.5, 0.2692], ["O", "4g", 0.1642, 0.0573, 0], ["O", "4h", 0.1509, 0.0693, 0.5], ["O", "8i", 0.1078, 0.7939, 0.2405]], "relaxed_in": "r²SCAN+U (U = 1.7 eV on Mn)", "starting_structure": "a measured one from the Crystallography Open Database"}, "measured": ["The measured magnetic order of its Mn atoms is antiferromagnetic, doubling the 7.2 Å axis, quadrupling the 5.7 Å one, at 25 K, by neutron diffraction, on a single crystal (Roessli et al., arXiv:0808.3834, 2008).", "A real order can be non-collinear, or repeat over a longer distance than any of the few arrangements that are calculated."], "ground_state": {"method": "r²SCAN+U", "program": "our DFT code", "energy_above_hull_meV_per_atom": 0}, "notes_on_the_results": {"notes": ["By their coarse meshes of k-points, the list's energies can be several meV off.", "Spins are parallel out to 2.79 Å, and opposed in all of the Mn2–Mn2 pairs at 2.84 Å and in none of the Mn1–Mn1 pairs at 2.88 Å.", "This is the lowest state found from 45 collinear starts. The list's distances and energies, per Mn, are from rougher runs with fewer k-points, on the structure relaxed from parallel spins. With the two compared states relaxed and with the full k-points, this state lies 7.8 meV per Mn below parallel spins. The list leaves out further states, from −0.2 up.", "The electrons with a U may settle in several states, and this is the lowest that a search found in this cell."]}}